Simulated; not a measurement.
{"formula": "Zr3PdC", "space_group": "Cmcm", "property": "Bader charges", "method": {"name": "r²SCAN, with Bader's analysis of the density", "program": "our DFT code", "known_error": "In our tests on over 100 crystals, our DFT code's and VASP's mean charges of an element differed by 0.01 e in the median, and by about 0.3 e at most, in perchlorates, where our DFT code's match a calculation with all the electrons."}, "notes": ["Sites are numbered by element in the order of the structure's list, and are given only where an element's atoms differ by 0.05 e or more.", "A Bader charge is not an oxidation state: in a salt it's usually smaller, and in an alloy it also counts how the atoms share the space.", "Our own script averages the atoms' charges, and gives any maximum of the density on a bond between two like atoms of a non-metal or metalloid to those atoms.", "Electrons between the atoms, as in an electride, count as an atom's unless the density has a maximum there."], "structure": {"cell": {"a": 3.344, "b": 11.757, "c": 9.015}, "sites": [["Zr", "4c", 0, 0.0583, 0.25], ["Zr", "8f", 0, 0.3738, 0.0599], ["Pd", "4c", 0, 0.7489, 0.25], ["C", "4a", 0, 0, 0]], "relaxed_in": "r²SCAN", "starting_structure": "a calculated one from the Open Quantum Materials Database"}, "values": {"mean_charges_e": {"Zr": 1.43, "Pd": -2.04, "C": -2.25}, "charges_of_unlike_sites_e": {"Zr1": 1.3, "Zr2": 1.5}, "mean_basin_volumes_Å3": {"Zr": 15.5, "Pd": 27.0, "C": 15.1}}, "ground_state": {"method": "r²SCAN", "program": "our DFT code", "energy_above_hull_meV_per_atom": 0, "magnetic_order": "none"}, "run_times": {"this_property": ["Our DFT code, r²SCAN single point with Bader charges (10 atoms, 576 k-points): 35 s on 4 vCPUs (AMD EPYC)."]}}